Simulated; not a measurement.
{"material": "Si₀.₄₀₆₂₅Ge₀.₅₆₂₅Sn₀.₀₃₁₂₅/Ge on Ge(001)", "family": "junctions of silicon, germanium and tin", "design": {"substrate": "Ge", "face": "001", "first": "Si0.40625Ge0.5625Sn0.03125", "second": "Ge"}, "junction": "Si₀.₄₀₆₂₅Ge₀.₅₆₂₅Sn₀.₀₃₁₂₅/Ge on Ge(001)", "substrate": "Ge", "face": "001", "method": "VASP. Each layer is strained to the substrate's lattice and relaxed in r²SCAN+rVV10. Its band edges are HSE06's, plus the shift that spin–orbit coupling gives the valence edge in r²SCAN. A superlattice of the two, relaxed in r²SCAN, lines them up. An alloy's conduction edge is the centre of its lowest unfolded valley. Its valence edge comes from the centre of its cell's three top levels, split again by the standard three-band formula, with its parents' calculated splitting under this strain and the cell's own strength of spin–orbit coupling.", "check_against_measurements": {"summary": "Against 19 measured junctions on (001), the barrier for holes missed by 0.10 eV on average, which passed narrowly. Most were measured by only one laboratory each, 17 have pure silicon as one side, and only three differ in tin, by up to 10%. The four barriers for electrons all join silicon to alloys with at most 35% germanium, so those in germanium-rich or tin alloys are unchecked, as are junctions of germanium with its tin alloys, the (110) face and the gaps.", "properties": {"barrier for holes": {"bar": "met", "least_change_taken_as_resolved": "0.2 eV"}, "barrier for electrons": {"bar": "missed, with only four measured junctions against the six needed, though those were 0.05 eV off on average", "least_change_taken_as_resolved": "0.2 eV"}}}, "limits": "The atoms are at rest and the interfaces abrupt. Each layer is taken as coherent and uniform, whether or not it could be grown so. This method's gaps are mostly too small, by up to about 0.3 eV in cubic III–V compounds, 0.5 in cubic II–VI ones and 0.9 in ZnO, so it can close a narrow gap that is really open. Against the centre of the top levels in cells of 256 atoms, in r²SCAN without spin–orbit coupling, an alloy's valence edge was mostly within 0.04 eV, but up to 0.12 too low in alloys of very unlike anions, whose highest, partly localised level lay up to 0.18 above it. The small cell also mixes the valleys, so the conduction edge can lie 0.3 eV above the cell's lowest level, and is then uncertain by about 0.1.", "definition": "A barrier is the step in energy that a carrier meets in passing from the first layer into the second, as the mean of the superlattice's two interfaces. For electrons it is the second layer's conduction edge less the first's, and for holes the first layer's valence edge less the second's.", "barriers_eV": {"HSE06": {"electrons": 0.192, "holes": -0.173}, "HSE06 with spin–orbit coupling": {"electrons": 0.192, "holes": -0.229}}, "alignment_as_calculated": "of type II, with electrons in the first layer and holes in the second, whose edges lie 0.52 eV apart, though its smaller barrier is near enough to zero for the method's error to change the type", "first_layer": {"material": "Si0.40625Ge0.5625Sn0.03125", "cell": "one special quasirandom structure of 32 atoms", "unstrained_a_by_Vegards_law_A": 5.589, "mean_strain_in_plane_percent": 1.09, "strain_along_growth_axis_percent": -0.98, "mean_tensile_stress_in_plane_GPa": 1.9, "mean_bond_lengths_A": {"Ge–Ge": 2.455, "Ge–Sn": 2.575, "Si–Ge": 2.415, "Si–Si": 2.379, "Si–Sn": 2.537}, "band_gap_eV": {"HSE06": 0.793, "HSE06 with spin–orbit coupling": 0.753}, "HSE06_valleys_above_conduction_edge_eV": {"Δ": [0.22, 0.22, 0.0], "X": [0.31, 0.31, 0.11], "L": [0.32, 0.31, 0.32, 0.31], "Γ": [1.02]}, "splitting_of_top_two_valence_bands_from_its_parents_under_this_strain_eV": 0.11, "small_cells_own_highest_level_above_the_valence_edge_eV": -0.009, "structure_before_relaxing": {"cell_A": [[7.99, 0.0, 0.0], [0.0, 7.99, 0.0], [0.0, 0.0, 11.065]], "symbols": ["Ge", "Si", "Si", "Ge", "Ge", "Ge", "Si", "Ge", "Si", "Ge", "Si", "Si", "Sn", "Si", "Ge", "Ge", "Ge", "Ge", "Si", "Si", "Ge", "Si", "Ge", "Ge", "Si", "Ge", "Ge", "Si", "Si", "Ge", "Ge", "Ge"], "positions_A": [[0.0, 0.0, 0.692], [1.998, 0.0, 2.075], [1.998, 1.998, 3.458], [0.0, 1.998, 4.841], [0.0, 0.0, 6.224], [1.998, 0.0, 7.607], [1.998, 1.998, 8.99], [0.0, 1.998, 10.373], [0.0, 3.995, 0.692], [1.998, 3.995, 2.075], [1.998, 5.993, 3.458], [0.0, 5.993, 4.841], [0.0, 3.995, 6.224], [1.998, 3.995, 7.607], [1.998, 5.993, 8.99], [0.0, 5.993, 10.373], [3.995, 0.0, 0.692], [5.993, 0.0, 2.075], [5.993, 1.998, 3.458], [3.995, 1.998, 4.841], [3.995, 0.0, 6.224], [5.993, 0.0, 7.607], [5.993, 1.998, 8.99], [3.995, 1.998, 10.373], [3.995, 3.995, 0.692], [5.993, 3.995, 2.075], [5.993, 5.993, 3.458], [3.995, 5.993, 4.841], [3.995, 3.995, 6.224], [5.993, 3.995, 7.607], [5.993, 5.993, 8.99], [3.995, 5.993, 10.373]]}, "structure_after_relaxing": {"cell_A": [[7.99, 0.0, 0.0], [0.0, 7.99, 0.0], [0.0, 0.0, 11.068]], "symbols": ["Ge", "Si", "Si", "Ge", "Ge", "Ge", "Si", "Ge", "Si", "Ge", "Si", "Si", "Sn", "Si", "Ge", "Ge", "Ge", "Ge", "Si", "Si", "Ge", "Si", "Ge", "Ge", "Si", "Ge", "Ge", "Si", "Si", "Ge", "Ge", "Ge"], "positions_A": [[0.038, 0.01, 0.73], [2.022, -0.0, 2.119], [2.037, 1.966, 3.438], [-0.0, 1.91, 4.723], [-0.02, -0.018, 6.212], [2.005, 0.026, 7.619], [2.021, 2.019, 8.991], [0.035, 2.028, 10.369], [0.005, 3.987, 0.708], [2.0, 3.999, 2.092], [2.015, 6.03, 3.459], [0.032, 6.082, 4.753], [0.036, 4.008, 6.209], [2.119, 3.965, 7.66], [2.025, 5.967, 8.996], [0.006, 5.965, 10.4], [3.956, 0.004, 0.726], [5.967, 0.028, 2.091], [5.95, 1.998, 3.456], [3.989, 2.02, 4.82], [4.014, 0.007, 6.193], [5.985, -0.004, 7.592], [5.973, 1.966, 8.992], [3.962, 2.005, 10.401], [3.992, 3.99, 0.708], [5.991, 3.968, 2.063], [5.974, 5.994, 3.478], [3.96, 5.971, 4.849], [3.958, 3.988, 6.19], [5.874, 3.998, 7.628], [5.97, 6.024, 9.0], [3.993, 5.983, 10.43]]}}, "second_layer": {"material": "Ge", "cell": "four atoms", "unstrained_a_by_Vegards_law_A": 5.65, "mean_strain_in_plane_percent": 0.0, "strain_along_growth_axis_percent": 0.0, "mean_tensile_stress_in_plane_GPa": -0.0, "mean_bond_lengths_A": {"Ge–Ge": 2.447}, "band_gap_eV": {"HSE06": 0.812, "HSE06 with spin–orbit coupling": 0.716}, "HSE06_valleys_above_conduction_edge_eV": {"L": [-0.0, -0.0, 0.0, 0.0], "Γ": [0.09], "Δ": [0.24, 0.24, 0.24], "X": [0.44, 0.44, 0.44]}, "r2SCAN_splitting_of_top_two_valence_bands_eV": 0.0, "structure_before_relaxing": {"cell_A": [[3.995, 0.0, 0.0], [0.0, 3.995, 0.0], [0.0, 0.0, 5.65]], "symbols": ["Ge", "Ge", "Ge", "Ge"], "positions_A": [[0.0, 0.0, 0.706], [1.998, 0.0, 2.119], [1.998, 1.998, 3.531], [0.0, 1.998, 4.944]]}, "structure_after_relaxing": {"cell_A": [[3.995, 0.0, 0.0], [0.0, 3.995, 0.0], [0.0, 0.0, 5.65]], "symbols": ["Ge", "Ge", "Ge", "Ge"], "positions_A": [[0.0, 0.0, 0.706], [1.998, 0.0, 2.119], [1.998, 1.998, 3.531], [0.0, 1.998, 4.944]]}}, "superlattice_before_relaxing": {"cell_A": [[7.99, 0.0, 0.0], [0.0, 7.99, 0.0], [0.0, 0.0, 33.553]], "symbols": ["Ge", "Si", "Si", "Ge", "Ge", "Ge", "Si", "Ge", "Si", "Ge", "Si", "Si", "Sn", "Si", "Ge", "Ge", "Ge", "Ge", "Si", "Si", "Ge", "Si", "Ge", "Ge", "Si", "Ge", "Ge", "Si", "Si", "Ge", "Ge", "Ge", "Ge", "Si", "Si", "Ge", "Si", "Ge", "Si", "Si", "Ge", "Ge", "Si", "Si", "Si", "Ge", "Ge", "Si", "Ge", "Ge", "Ge", "Ge", "Ge", "Ge", "Ge", "Ge", "Ge", "Ge", "Ge", "Ge", "Ge", "Ge", "Ge", "Ge", "Ge", "Ge", "Ge", "Ge", "Ge", "Ge", "Ge", "Ge", "Ge", "Ge", "Ge", "Ge", "Ge", "Ge", "Ge", "Ge", "Ge", "Ge", "Ge", "Ge", "Ge", "Ge", "Ge", "Ge", "Ge", "Ge", "Ge", "Ge", "Ge", "Ge", "Ge", "Ge"], "positions_A": [[0.038, 0.01, 0.73], [2.022, 7.99, 2.119], [2.037, 1.966, 3.438], [7.99, 1.91, 4.723], [7.97, 7.972, 6.212], [2.005, 0.026, 7.619], [2.021, 2.019, 8.991], [0.035, 2.028, 10.369], [0.005, 3.987, 0.708], [2.0, 3.999, 2.092], [2.015, 6.03, 3.459], [0.032, 6.082, 4.753], [0.036, 4.008, 6.209], [2.119, 3.965, 7.66], [2.025, 5.967, 8.996], [0.006, 5.965, 10.4], [3.956, 0.004, 0.726], [5.967, 0.028, 2.091], [5.95, 1.998, 3.456], [3.989, 2.02, 4.82], [4.014, 0.007, 6.193], [5.985, 7.986, 7.592], [5.973, 1.966, 8.992], [3.962, 2.005, 10.401], [3.992, 3.99, 0.708], [5.991, 3.968, 2.063], [5.974, 5.994, 3.478], [3.96, 5.971, 4.849], [3.958, 3.988, 6.19], [5.874, 3.998, 7.628], [5.97, 6.024, 9.0], [3.993, 5.983, 10.43], [0.038, 0.01, 11.798], [2.022, 7.99, 13.188], [2.037, 1.966, 14.506], [7.99, 1.91, 15.791], [0.005, 3.987, 11.776], [2.0, 3.999, 13.16], [2.015, 6.03, 14.527], [0.032, 6.082, 15.821], [3.956, 0.004, 11.794], [5.967, 0.028, 13.16], [5.95, 1.998, 14.524], [3.989, 2.02, 15.889], [3.992, 3.99, 11.776], [5.991, 3.968, 13.131], [5.974, 5.994, 14.547], [3.96, 5.971, 15.918], [7.99, 7.99, 17.309], [1.998, 7.99, 18.721], [1.998, 1.998, 20.134], [7.99, 1.998, 21.546], [7.99, 7.99, 22.959], [1.998, 7.99, 24.371], [1.998, 1.998, 25.784], [7.99, 1.998, 27.196], [7.99, 7.99, 28.609], [1.998, 7.99, 30.021], [1.998, 1.998, 31.434], [7.99, 1.998, 32.846], [7.99, 3.995, 17.309], [1.998, 3.995, 18.721], [1.998, 5.993, 20.134], [7.99, 5.993, 21.546], [7.99, 3.995, 22.959], [1.998, 3.995, 24.371], [1.998, 5.993, 25.784], [7.99, 5.993, 27.196], [7.99, 3.995, 28.609], [1.998, 3.995, 30.021], [1.998, 5.993, 31.434], [7.99, 5.993, 32.846], [3.995, 7.99, 17.309], [5.993, 7.99, 18.721], [5.993, 1.998, 20.134], [3.995, 1.998, 21.546], [3.995, 7.99, 22.959], [5.993, 7.99, 24.371], [5.993, 1.998, 25.784], [3.995, 1.998, 27.196], [3.995, 7.99, 28.609], [5.993, 7.99, 30.021], [5.993, 1.998, 31.434], [3.995, 1.998, 32.846], [3.995, 3.995, 17.309], [5.993, 3.995, 18.721], [5.993, 5.993, 20.134], [3.995, 5.993, 21.546], [3.995, 3.995, 22.959], [5.993, 3.995, 24.371], [5.993, 5.993, 25.784], [3.995, 5.993, 27.196], [3.995, 3.995, 28.609], [5.993, 3.995, 30.021], [5.993, 5.993, 31.434], [3.995, 5.993, 32.846]]}, "superlattice_after_relaxing": {"cell_A": [[7.99, 0.0, 0.0], [0.0, 7.99, 0.0], [0.0, 0.0, 33.553]], "symbols": ["Ge", "Si", "Si", "Ge", "Ge", "Ge", "Si", "Ge", "Si", "Ge", "Si", "Si", "Sn", "Si", "Ge", "Ge", "Ge", "Ge", "Si", "Si", "Ge", "Si", "Ge", "Ge", "Si", "Ge", "Ge", "Si", "Si", "Ge", "Ge", "Ge", "Ge", "Si", "Si", "Ge", "Si", "Ge", "Si", "Si", "Ge", "Ge", "Si", "Si", "Si", "Ge", "Ge", "Si", "Ge", "Ge", "Ge", "Ge", "Ge", "Ge", "Ge", "Ge", "Ge", "Ge", "Ge", "Ge", "Ge", "Ge", "Ge", "Ge", "Ge", "Ge", "Ge", "Ge", "Ge", "Ge", "Ge", "Ge", "Ge", "Ge", "Ge", "Ge", "Ge", "Ge", "Ge", "Ge", "Ge", "Ge", "Ge", "Ge", "Ge", "Ge", "Ge", "Ge", "Ge", "Ge", "Ge", "Ge", "Ge", "Ge", "Ge", "Ge"], "positions_A": [[0.028, 0.006, 0.75], [2.035, 7.989, 2.103], [2.043, 1.962, 3.433], [7.989, 1.908, 4.717], [7.969, 7.974, 6.214], [2.005, 0.027, 7.624], [2.027, 2.016, 9.002], [0.038, 2.029, 10.371], [0.006, 3.993, 0.719], [2.002, 4.002, 2.098], [2.02, 6.035, 3.459], [0.033, 6.084, 4.753], [0.039, 4.008, 6.214], [2.124, 3.964, 7.672], [2.03, 5.969, 9.006], [0.006, 5.963, 10.403], [3.961, -0.003, 0.675], [5.95, 0.022, 2.091], [5.941, 1.998, 3.452], [3.988, 2.021, 4.824], [4.014, 0.008, 6.198], [5.984, 7.987, 7.596], [5.97, 1.962, 9.003], [3.963, 1.994, 10.425], [3.985, 3.999, 0.703], [5.984, 3.975, 2.065], [5.967, 5.995, 3.488], [3.957, 5.971, 4.859], [3.956, 3.987, 6.197], [5.871, 3.997, 7.637], [5.966, 6.028, 9.009], [3.994, 5.993, 10.456], [0.044, 0.01, 11.796], [1.99, 7.988, 13.231], [2.019, 1.985, 14.529], [7.998, 2.004, 15.88], [0.005, 3.985, 11.78], [2.001, 3.997, 13.159], [1.994, 6.004, 14.55], [0.032, 5.986, 15.898], [3.957, 0.004, 11.855], [6.006, 0.029, 13.193], [5.975, 2.008, 14.551], [3.991, 1.999, 15.865], [3.995, 3.989, 11.784], [5.994, 3.964, 13.14], [6.001, 5.981, 14.564], [3.968, 5.99, 15.885], [7.997, 7.965, 17.272], [2.006, 7.991, 18.685], [2.0, 1.995, 20.105], [7.987, 1.998, 21.515], [7.988, 7.99, 22.935], [1.997, 7.992, 24.355], [1.997, 1.995, 25.779], [7.987, 1.993, 27.195], [7.987, 7.991, 28.623], [1.993, 7.989, 30.044], [1.989, 2.013, 31.441], [8.001, 2.023, 32.887], [8.003, 4.02, 17.282], [2.008, 3.994, 18.695], [2.007, 5.994, 20.106], [7.99, 5.992, 21.513], [7.989, 3.995, 22.937], [1.996, 3.994, 24.36], [1.997, 5.996, 25.777], [7.987, 5.998, 27.193], [7.984, 3.996, 28.601], [1.987, 3.998, 30.014], [1.986, 5.979, 31.449], [7.994, 5.971, 32.896], [3.991, 7.993, 17.24], [5.987, 7.984, 18.674], [5.992, 1.998, 20.087], [4.0, 1.997, 21.518], [3.997, 7.993, 22.94], [5.992, 7.991, 24.356], [5.991, 1.994, 25.778], [3.995, 1.995, 27.201], [3.995, 7.99, 28.628], [5.994, 7.992, 30.052], [5.997, 2.008, 31.466], [3.981, 2.034, 32.862], [3.985, 3.992, 17.243], [5.985, 4.001, 18.673], [5.984, 5.992, 20.1], [3.997, 5.992, 21.529], [3.996, 3.992, 22.942], [5.993, 3.995, 24.361], [5.991, 5.996, 25.776], [3.996, 5.996, 27.199], [3.997, 3.997, 28.615], [5.999, 3.995, 30.032], [6.0, 5.985, 31.461], [3.987, 5.957, 32.857]]}, "run_times": ["r²SCAN+rVV10 relaxation of a strained layer in VASP, 2 runs (4 to 32 atoms): 76 to 1,073 s each on 16 vCPUs (AMD EPYC, Intel Xeon).", "r²SCAN and HSE06 levels of a strained layer in VASP, 2 runs (4 to 32 atoms): 237 to 1,686 s each on 16 vCPUs (Intel Xeon).", "r²SCAN levels of a strained layer, without and with spin–orbit coupling, in VASP, 2 runs (4 to 32 atoms): 44 to 562 s each on 16 vCPUs (AMD EPYC).", "r²SCAN relaxation of the superlattice in VASP (96 atoms): 929 s on 60 vCPUs (AMD EPYC)."]}